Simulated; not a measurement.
{"formula": "Mg4NiO5", "space_group": "C2/m", "property": "lattice thermal conductivity", "of": {"temperature_K": 600}, "method": {"name": "the phonons' Boltzmann equation with three-phonon, four-phonon and isotope scattering but none by spins, and wave-like tunnelling between branches, on forces from r²SCAN+U", "program": "The DFT code, phono3py 4.13 and FourPhonon 1.3, with our own scripts for the force constants", "known_error": "In our test of r²SCAN near 300 K on 44 crystals that are bonded in three dimensions, it lay typically 13% above single crystals' measured values and 50% above polycrystals', and one in ten was off by a factor of 2. None of those was a metal or a magnet, or held hydrogen."}, "notes": ["The crystal is taken as perfectly ordered, and any mixing of its elements on one kind of site, as in a solid solution, would usually lower the conductivity, and greatly if their masses differ widely.", "The conductivity is a mean over directions, for the perfect lattice as it is at 0 K, whether or not that survives to this temperature.", "The force constants were fitted to the forces in 142 randomly displaced supercells, with Born charges found by perturbation theory with PBEsol+U, on the crystal as relaxed in that, with a U of 6.2 eV on Ni.", "The forces are those of the ferromagnetic state that was calculated, at 0 K. Heat that the spins carry is left out, and so is their scattering of phonons. That scattering would lower the lattice's part, above all where the spins are disordered. In our test at 300 K, MnF₂, MnO and MnTe, and NiO and Fe₂O₃ with a U, came out at 0.7 to 1.4 times their measured conductivities, but Cr₂O₃ at 3.4 times.", "The strongest bonds set the cubic forces' share, which says little of a loosely held atom.", "The carriers' medians are weighted by the heat that each mode carries, and that of the free path needn't be the product of the other two. These medians follow whichever modes still carry the heat, so more scattering can raise them.", "Branches are counted from the lowest at each wavevector.", "The phonons' mesh has 1,050 wavevectors, and a listed mode's share of the heat is that of all its equivalent wavevectors together. The modes nearest Γ also stand for the longer waves that the mesh misses, so their shares, and those of the lowest frequencies, depend on the mesh.", "Tunnelling between branches is in the conductivity, and is left out of the shares of the heat and of the medians.", "The grains' walls are taken to scatter every phonon. The values by axis within one grain have the bulk crystal's tunnelling.", "An element's sites are numbered in the order in which the structure lists them.", "The heat capacity and the diffusivity too are the vibrations' alone.", "Wavevectors q are in the reciprocal axes of the conventional cell.", "The remaining notes are on the crystal's structure and ground state.", "In our tests on oxides of divalent Mn or Ni, the gap in r²SCAN with a U was mostly too narrow, by up to 1.8 eV.", "r²SCAN+U can choose the wrong magnetic order, or give one to a crystal that really has none."], "caution": "The crystal's structure or ground state is in some doubt; see the notes after the results.", "values": {"conductivity_W_per_m_K": 12, "conductivity_by_axis_W_per_m_K": {"a": 11, "b": 14, "c": 10}, "principal_conductivities_W_per_m_K": [8.7, 12, 14], "isotopically_pure_conductivity_W_per_m_K": 12, "conductivity_in_100_nm_grains_W_per_m_K": 8.1, "conductivity_by_axis_within_one_100_nm_grain_W_per_m_K": {"a": 7.7, "b": 10, "c": 7.0}, "frequency_below_which_heat_is_carried_in_100_nm_grains_cm-1": {"50%": 175, "90%": 427}, "percent_of_heat_by_the_lowest_three_branches_in_100_nm_grains": 54, "lattice_thermal_diffusivity_mm2_per_s": 2.8, "isochoric_heat_capacity_MJ_per_m3_K": 4.15, "heat_carriers": {"median_free_path_nm": 23, "median_speed_km_per_s": 5.1, "median_lifetime_ps": 4.4, "percent_of_heat_capacity_that_carries_half_the_heat": 0.64}, "frequency_below_which_heat_is_carried_cm-1": {"50%": 118, "90%": 377}, "percent_of_heat_by_frequency_cm-1": {"0 to 50": 12, "50 to 100": 32, "100 to 150": 16, "150 to 200": 8, "200 to 250": 4, "250 to 300": 7, "300 to 350": 8, "350 to 400": 4, "400 to 450": 3, "450 to 500": 3, "over 500": 3}, "percent_of_heat_by_branch": {"1": 13, "2": 39, "3": 16, "4": 3, "5": 2, "6": 2, "7 to 30": 25}, "modes_that_carry_the_most_heat": [{"branch": 2, "at": "q = (0, 1/15, 0)", "equivalent_wavevectors": 2, "frequency_cm-1": 43, "speed_km_per_s": 5.8, "lifetime_ps": 100, "percent_of_heat": 5.4}, {"branch": 2, "at": "q = (1/5, 0, −1/7)", "equivalent_wavevectors": 2, "frequency_cm-1": 44, "speed_km_per_s": 5.7, "lifetime_ps": 83, "percent_of_heat": 3.9}, {"branch": 2, "at": "q = (1/5, 1/15, −1/7)", "equivalent_wavevectors": 4, "frequency_cm-1": 61, "speed_km_per_s": 5.6, "lifetime_ps": 49, "percent_of_heat": 3.8}, {"branch": 1, "at": "q = (1/5, 1/15, −1/7)", "equivalent_wavevectors": 4, "frequency_cm-1": 61, "speed_km_per_s": 5.5, "lifetime_ps": 42, "percent_of_heat": 3.2}, {"branch": 3, "at": "q = (0, 1/15, 0)", "equivalent_wavevectors": 2, "frequency_cm-1": 68, "speed_km_per_s": 8.9, "lifetime_ps": 15, "percent_of_heat": 1.9}, {"branch": 2, "at": "q = (1/5, 1/15, 0)", "equivalent_wavevectors": 4, "frequency_cm-1": 61, "speed_km_per_s": 5.6, "lifetime_ps": 23, "percent_of_heat": 1.8}, {"branch": 3, "at": "q = (1/5, 0, −1/7)", "equivalent_wavevectors": 2, "frequency_cm-1": 70, "speed_km_per_s": 8.9, "lifetime_ps": 15, "percent_of_heat": 1.6}, {"branch": 3, "at": "q = (1/5, 0, 0)", "equivalent_wavevectors": 2, "frequency_cm-1": 70, "speed_km_per_s": 8.9, "lifetime_ps": 14, "percent_of_heat": 1.6}], "heat_capacity_weighted_anharmonic_linewidth_percent_of_frequency": 2.2, "cubic_forces_at_classical_thermal_displacements_percent_of_harmonic": 19, "four_phonon_percent_of_heat_carrying_phonons_scattering": 13, "tunnelling_percent_of_conductivity": 8}, "structure": {"cell": {"a": 9.839, "b": 2.972, "c": 7.266, "beta": 119.47}, "sites": [["Mg", "4i", 0.202, 0, 0.8004], ["Mg", "4i", 0.4017, 0, 0.6031], ["Ni", "2a", 0, 0, 0], ["O", "2c", 0, 0, 0.5], ["O", "4i", 0.2006, 0, 0.3014], ["O", "4i", 0.3985, 0, 0.1004]], "relaxed_in": "r²SCAN+U (U = 2.4 eV on Ni)", "starting_structure": "a calculated one from the Alexandria database"}, "ground_state": {"method": "r²SCAN+U", "program": "dft", "energy_above_hull_meV_per_atom": 6, "magnetic_order": "ferromagnetic", "kind_of_order_is_decided_in_this_method": false}, "notes_on_the_results": {"notes": ["The direction of the lowest principal value lies 17° from the normal to a and b.", "The conductivity would be 17% higher without four-phonon scattering, and unchanged in the relaxation-time approximation.", "Our own correction for the longest sound waves, which phono3py's mesh samples poorly, gives 12% of the conductivity.", "Tunnelling isn't calculated again for the mean values without four-phonon scattering, with one isotope of each element and in grains, but is held at 0.95 W/(m K).", "By the fitted force constants, the lowest optical mode at Γ is 204 cm⁻¹, moving the atoms mostly along b, with 65% of its kinetic energy on Ni, 24% on Mg (19% on Mg2) and 11% on O; and the lowest mode of the waves that double the cell, at q = (0, 0, 1/2), is 130 cm⁻¹, moving the atoms mostly along b, with 60% of its kinetic energy on Ni, 21% on O (16% on O3) and 19% on Mg (16% on Mg1).", "A separate calculation of its harmonic spectrum, by frozen waves, found no imaginary mode at its own wavevectors.", "The remaining notes are on the crystal's structure and ground state.", "The magnetic order is undecided, since the lowest states are too close to rank with confidence.", "The gap depends on the order: in r²SCAN+U and on the same k-points, another state, with opposed spins and no net moment, has a gap that is 0.05 eV wider."]}, "run_times": {"this_property": ["Drawing of randomly displaced supercells: 2 s on 4 vCPUs (AMD EPYC).", "r²SCAN+U single point, 82 runs (spin-polarised): from 9 s (30 atoms, 20 k-points) to 35 s (50 atoms, 18 k-points) on 16 vCPUs (AMD EPYC), summing to 22 min.", "r²SCAN+U single point, 64 runs (spin-polarised): from 12 s (30 atoms, 12 k-points) to 42 s (40 atoms, 2×2×2 k-mesh) on 4 vCPUs (AMD EPYC), summing to 22 min.", "PBEsol+U single point, 2 runs (10 atoms, spin-polarised): 9 s (108 k-points) and 18 s (432 k-points) on 4 vCPUs (AMD EPYC).", "PBEsol+U relaxation (10 atoms, 108 k-points, spin-polarised, 5 steps): 13 s on 4 vCPUs (AMD EPYC).", "PBEsol+U single point with band energies, 2 runs (10 atoms, 432 k-points, spin-polarised): 8 s (bands at 57 k-points) and 12 s (bands at 219 k-points) on 16 vCPUs (AMD EPYC).", "PBEsol+U single point with band energies (10 atoms, 432 k-points, bands at 15 k-points, spin-polarised): 16 s on 4 vCPUs (AMD EPYC).", "PBEsol+U DFPT permittivity and Born charges with their ground state (10 atoms, 108 k-points, 160-point k-mesh for the field's response in a reduced basis, 672-point k-mesh for the sum of the electric susceptibility, spin-polarised): 96 s on 16 vCPUs (AMD EPYC).", "phono3py and FourPhonon, phonon Boltzmann transport with three-phonon scattering and randomly sampled four-phonon processes, after a fit of force constants to given forces (10 atoms, 1,050 three-phonon q-points): 5.4 min on 16 vCPUs (Intel Xeon).", "Together these used 9.3 vCPU-hours."]}}